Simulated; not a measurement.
{"formula": "CdCO3", "space_group": "R-3c", "property": "the elastic constants, and the bulk, shear and Young's moduli, in a hybrid", "method": {"name": "small strains in a hybrid, starting from the crystal as relaxed in r²SCANh", "program": "dft", "run_in": "r²SCANh", "as_run": ["The DFT code strained the relaxed crystal in r²SCANh. Its stresses are corrected for a coarse k-mesh by runs of r²SCAN."], "by_quantity": ["bulk modulus: r²SCANh, Hill's mean"], "in_general": "The crystal is strained slightly along each independent direction, in the hybrid that relaxed it and its own magnetic order. Each cell's atoms are relaxed on a coarse k-mesh, and r²SCAN's change of stress on a fine one corrects for that, except in a magnetic or correlated insulator, or where a strain nearly closes r²SCAN's gap. The moduli are Hill's means at 0 K. The DFT code relaxes the crystal and each strained cell's atoms, and gives the stresses. Our own scripts combine them and fit the constants."}, "notes": ["The DFT code strained the relaxed crystal in r²SCANh. Its stresses are corrected for a coarse k-mesh by runs of r²SCAN."], "values": {"bulk_modulus_in_GPa": 109, "shear_modulus_in_GPa": 37, "Young's_modulus_in_GPa": 99}, "structure": {"cell": {"a": 4.929, "c": 16.287}, "sites": [["Cd", "6b", 0, 0, 0], ["C", "6a", 0, 0, 0.25], ["O", "18e", 0.26, 0, 0.25]], "relaxed_in": "r²SCANh", "starting_structure": "a measured one from the Crystallography Open Database"}, "notes_on_the_results": {"notes": ["Elastic constants in GPa (atoms relaxed under strains of about 1%, x along a and y in the plane of a and b): C₁₁ = 198, C₁₂ = 102, C₁₃ = 83.1, C₃₃ = 110, C₄₄ = 37.1, C₁₄ = 16.2.", "A polycrystal, by Hill's mean: bulk modulus 109 GPa, shear modulus 36.9 GPa, Young's modulus 99.4 GPa, Poisson's ratio 0.35.", "Held at the hybrid's lattice and not its own, and with its atoms relaxed, r²SCAN gives a bulk modulus of 110 GPa and a shear modulus of 36.3 GPa."]}, "run_times": {"this_calculation": ["r²SCAN relaxation in a fixed cell for the elastic constants (10 atoms, 196 k-points, 3 steps): 14 s on 4 vCPUs (Intel Xeon).", "r²SCAN relaxation in a fixed cell for the elastic constants, 4 runs (10 atoms, 196 k-points): from 11 s (5 steps) to 28 s (6 steps) on 16 vCPUs, summing to 73 s.", "r²SCANh relaxation in a fixed cell for the elastic constants, 4 runs (10 atoms, 25 k-points, 2 steps): 23 to 31 s each on 16 vCPUs, summing to 1.8 min.", "r²SCAN single point for the elastic constants, 8 runs (10 atoms): from 2 s (25 k-points) to 8 s (196 k-points) on 4 vCPUs (Intel Xeon), summing to 41 s.", "Together these used 52 vCPU-minutes."]}}